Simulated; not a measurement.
{"formula": "La4Rh3Au", "space_group": "Pmm2", "property": "relaxed structure and formation energy", "method": {"name": "r²SCAN", "program": "dft", "known_error": "On alloys and other crystals with few anions or none in our tests, it missed measured formation enthalpies by 0.05 eV per atom and volumes by 1.5% on average. Its competing phases and elements may have used any of our builds. Put on one zero, their energies agreed within 0.13 meV per atom in nine of ten, but about one magnetic run in fifty ended in another state."}, "notes": ["A learned potential took the relaxation's first steps, and DFT finished it. No distortion of lower symmetry was looked for, except any that an order of spins or orbitals brings, so the crystal may be unstable against one.", "The values with spin–orbit coupling rest on a further run, with no atom moved. All the others leave it out.", "The hull is built from a list of measured and predicted phases of these elements, in the same method. Most of those were relaxed by a learned potential and then loosely by DFT, which in a few left the potential's cell as it was.", "In our tests the cohesive energies of 22 transition metals missed by 0.4 eV per atom on average, and a compound carries its elements' errors in proportion.", "The states at the Fermi level are averaged over about 0.1 eV.", "A label such as La1 counts that element's sites, in the structure's order.", "The formation energy is relative to double hcp La, fcc Rh and fcc Au.", "Our list of phases has no other structure of this formula, so none was compared."], "values": {"formation_energy_eV_per_atom": -0.804, "energy_above_hull_meV_per_atom": 30, "cohesive_energy_eV_per_atom": 5.24, "band_gap_eV": 0.0, "states_at_fermi_level_per_eV_per_atom": 0.58, "unenhanced_sommerfeld_coefficient_mJ_per_K2_per_mol_of_atoms": 1.37, "density_g_per_cm3": 8.97, "volume_Å3_per_atom": 24.57, "magnetic_order": "none", "formation_energy_with_spin_orbit_eV_per_atom": -0.81, "band_gap_with_spin_orbit_eV": 0.0, "states_at_fermi_level_with_spin_orbit_per_eV_per_atom": 0.57, "dimensions_of_bonding": 3, "is_polar": true, "nearest_neighbours_Å": {"La–Rh": 2.76, "Rh–Au": 2.94}, "neighbours": {"La1": "3 Rh (1 at 2.76 and 2 at 3.26 Å), 4 Au at 3.11 Å and 8 La (2 at 3.92, 4 at 3.93 and 2 at 4.00 Å)", "La2": "5 Rh (1 at 2.77 and 4 at 3.09 Å), 2 Au at 3.18 Å and 8 La (4 at 3.76, 2 at 3.92 and 2 at 4.00 Å)", "La3": "7 Rh (1 at 2.84, 4 at 3.08 and 2 at 3.28 Å) and 8 La (2 at 3.66, 4 at 3.76 and 2 at 4.00 Å)", "La4": "6 Rh (4 at 3.04 and 2 at 3.07 Å), 1 Au at 3.21 Å and 8 La (2 at 3.66, 4 at 3.93 and 2 at 4.00 Å)", "Rh1": "7 La (1 at 2.76, 4 at 3.04 and 2 at 3.28 Å) and 2 Rh at 3.08 Å", "Rh2": "7 La (1 at 2.77, 2 at 3.07 and 4 at 3.08 Å) and 2 Rh at 3.08 Å", "Rh3": "7 La (1 at 2.84, 4 at 3.09 and 2 at 3.26 Å) and 2 Au at 2.94 Å", "Au": "2 Rh at 2.94 Å and 7 La (4 at 3.11, 2 at 3.18 and 1 at 3.21 Å)"}, "shortest_distances_of_other_pairs_Å": {"Au–Au": 4.0}, "lowest_mixture_of_other_formulas": [{"formula": "LaRh", "space_group": "P6_3/mmc", "share_of_atoms": 0.75, "formation_energy_eV_per_atom": -0.812, "structure_is_from": "Alexandria"}, {"formula": "LaAu", "space_group": "Cmcm", "share_of_atoms": 0.25, "formation_energy_eV_per_atom": -0.9, "structure_is_from": "the Materials Project"}], "energy_above_that_mixture_meV_per_atom": 30}, "structure": {"cell": {"a": 3.997, "b": 4.561, "c": 10.78}, "sites": [["La", "1a", 0, 0, 0], ["La", "1b", 0, 0.5, 0.2957], ["La", "1c", 0.5, 0, 0.5027], ["La", "1d", 0.5, 0.5, 0.7686], ["Rh", "1a", 0, 0, 0.7444], ["Rh", "1b", 0, 0.5, 0.5523], ["Rh", "1c", 0.5, 0, 0.2388], ["Au", "1d", 0.5, 0.5, 0.066]], "relaxed_in": "r²SCAN", "before_relaxation": {"source": "a calculated one from the Alexandria database", "space_group": "Pmm2", "cell": {"a": 4.006, "b": 4.516, "c": 10.992}, "sites": [["La", "1a", 0, 0, 0], ["La", "1b", 0, 0.5, 0.2914], ["La", "1c", 0.5, 0, 0.5051], ["La", "1d", 0.5, 0.5, 0.7683], ["Rh", "1a", 0, 0, 0.7427], ["Rh", "1b", 0, 0.5, 0.5514], ["Rh", "1c", 0.5, 0, 0.2355], ["Au", "1d", 0.5, 0.5, 0.0623]]}}, "notes_on_the_results": {"notes": ["The relaxed crystal is itself among the listed phases, one from Alexandria.", "No lower state came from starting with parallel spins."]}, "run_times": {"relaxation_and_ground_state": ["The learned potential PET-MAD, first guess at the structure, which DFT may not use (8 atoms): 15 s on 4 vCPUs (AMD EPYC).", "r²SCAN single point, 5 runs (8 atoms): from 17 s (168 k-points, light settings) to 36 s (432 k-points) on 4 vCPUs, summing to 2.2 min.", "r²SCAN relaxation (8 atoms, 192 k-points, 7 steps): 22 s on 16 vCPUs (AMD EPYC).", "r²SCAN single point with band energies (8 atoms, 240 k-points, bands at 225 k-points): 23 s on 16 vCPUs (AMD EPYC).", "r²SCAN single point with density of states (8 atoms, 120 k-points, 960-point k-mesh for the density of states): 17 s on 16 vCPUs (AMD EPYC).", "r²SCAN+SOC single point with density of states (8 atoms, 120 k-points, 960-point k-mesh for the density of states): 54 s on 16 vCPUs (AMD EPYC).", "Together these used 41 vCPU-minutes."]}}